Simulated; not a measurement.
{"formula": "MnNi6Zn5", "space_group": "Cmmm", "property": "altermagnetism and spin splitting", "method": {"name": "r²SCAN", "program": "dft", "known_error": "Its classing of a given order agreed with a second analysis for all 137 antiferromagnets in our tests, so it is as sure as the calculated order and structure."}, "notes": ["The remaining notes are on the crystal's structure and ground state.", "r²SCAN can give a metal moments that are too large, or that the real one lacks, and can choose the wrong order."], "structure": {"cell": {"a": 3.82, "b": 11.463, "c": 6.391}, "sites": [["Mn", "2a", 0, 0, 0], ["Ni", "4l", 0, 0.5, 0.2515], ["Ni", "8n", 0, 0.1674, 0.2515], ["Zn", "2d", 0, 0, 0.5], ["Zn", "4i", 0, 0.3338, 0], ["Zn", "4j", 0, 0.3341, 0.5]], "relaxed_in": "r²SCAN", "starting_structure": "a calculated one from the Alexandria database"}, "values": {"is_altermagnet": false, "largest_spin_moment_within_a_sphere_μB": 3.66}, "ground_state": {"method": "r²SCAN", "program": "dft", "energy_above_hull_meV_per_atom": 14, "magnetic_order": "antiferromagnetic"}, "notes_on_the_results": {"notes": ["In the calculated order, spins are parallel out to 6.04 Å, and opposed in all of the Mn–Mn pairs at 6.39 Å and in all at 7.45 Å. The real crystal's pattern can be another.", "It isn't an altermagnet, since a translation takes one spin's atoms to the other's, which makes the two spins' bands the same at every k-point. None of the orders that were searched is one."]}}